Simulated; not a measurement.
{"formula": "FeRuIrSi", "space_group": "F-43m", "property": "Mössbauer parameters", "of": {"nucleus": "193Ir"}, "method": {"name": "r²SCAN", "program": "dft", "known_error": "In our tests its isomer shifts missed 7 measured ones by 0.12 mm/s on average, of a range of 2.5, but none was in an alloy."}, "notes": ["The parameters are for atoms at rest. They are calculated with harder PAW data than usual. Velocities are for the γ ray of 73 keV.", "The hyperfine field rests on the calculated magnetic order, leaves out its orbital and dipolar parts, which can be as large, and isn't given as a value. It has hardly been tested at this nucleus, and may be several times off.", "The isomer shift is against Ir metal, from the density at the nucleus by a straight line that is fitted to the measured shifts of 7 sites. So few sites make the known error itself unsure, and five of them are complex ions, which we calculated in salts of our own choice.", "The values leave out spin–orbit coupling.", "The remaining notes are on the crystal's structure and ground state.", "r²SCAN puts the magnetic metals Cr, Fe and Co too low in energy beside many of their compounds, so one that has been made can seem unstable, most of all where that element is among its competing phases.", "The magnetic orders were compared without spin–orbit coupling, which is strong on Ru, and can change which is lowest.", "r²SCAN can give a metal moments that are too large, or that the real one lacks, and can choose the wrong order."], "structure": {"cell": {"a": 5.911}, "sites": [["Fe", "4a", 0, 0, 0], ["Ru", "4c", 0.25, 0.25, 0.25], ["Ir", "4d", 0.75, 0.75, 0.75], ["Si", "4b", 0.5, 0.5, 0.5]], "relaxed_in": "r²SCAN", "starting_structure": "a calculated one from the Alexandria database"}, "values": {"sites": {"Ir": {"isomer_shift_mm_per_s": -0.46, "quadrupole_splitting_mm_per_s": 0, "contact_hyperfine_field_T": null}}}, "ground_state": {"method": "r²SCAN", "program": "dft", "energy_above_hull_meV_per_atom": 28, "magnetic_order": "ferromagnetic"}, "notes_on_the_results": {"notes": ["At Ir the calculation gives a contact hyperfine field of −87.3 T, counted as positive along the crystal's net spin moment.", "By Löwdin's projections, Ir's d orbitals hold 8.15 electrons. These counts move charge from anions to cations, so they compare only between sites with like neighbours, and to about 0.03 electron."]}, "run_times": {"this_property": ["r²SCAN single point with electric field gradients (4 atoms, 27×27×27 k-mesh, spin-polarised, 800 eV cutoff): 71 s on 16 vCPUs (AMD EPYC).", "r²SCAN single point with electric field gradients (4 atoms, 20×20×20 k-mesh, spin-polarised, 800 eV cutoff): 87 s on 4 vCPUs (AMD EPYC).", "r²SCAN single point (4 atoms, 16×16×16 k-mesh, spin-polarised): 48 s on 4 vCPUs (AMD EPYC).", "Together these used 28 vCPU-minutes."]}}